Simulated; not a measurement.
{"formula": "Cu2PdF8", "space_group": "C2/m", "property": "magnetic ordering temperature, exchange couplings and magnons", "method": {"name": "r²SCAN+U+rVV10 (U = 3 eV on Cu) fit to collinear orders' energies, with a classical Monte Carlo", "program": "The DFT code and UppASD 6.0.2", "known_error": "Our tests had too few crystals with such spins to give its error."}, "notes": ["The couplings are from the energies of collinear orders, with the relaxed crystal held. 19 runs were made, in cells of up to 22 atoms. The k-meshes have 36 to 75 points.", "The Curie–Weiss temperature is much rougher than an ordering temperature, and can have the wrong sign where couplings compete.", "With the same couplings, quantum spins S would have mean-field and Curie–Weiss temperatures (S + 1)/S times as large as these classical ones.", "With a U the couplings and magnons may still be too strong. Classical spins order too low, which can hide that in the temperature.", "The remaining notes are on the crystal's structure and ground state.", "In our tests on five chlorides and bromides, the gap in r²SCAN with a U was up to 1.5 eV too narrow. We have tested no fluoride, whose gap may be several eV too narrow.", "r²SCAN+U+rVV10 can choose the wrong magnetic order, or give one to a crystal that really has none.", "Where Cu is beyond divalent, the gap and the moments can be false: r²SCAN with a U gave both to LaCuO₃, whose films are paramagnetic metals (Wang et al., arXiv:2504.07369, 2025)."], "values": {"neel_temperature_K": null}, "structure": {"cell": {"a": 7.915, "b": 7.081, "c": 4.833, "beta": 102.77}, "sites": [["Cu", "4i", 0.3234, 0, 0.526], ["Pd", "2a", 0, 0, 0], ["F", "4i", 0.1856, 0, 0.8037], ["F", "4i", 0.4475, 0, 0.2426], ["F", "8j", 0.1306, 0.1744, 0.2703]], "relaxed_in": "r²SCAN+U+rVV10 (U = 3 eV on Cu)", "starting_structure": "a calculated one from the Alexandria database"}, "ground_state": {"method": "r²SCAN+U+rVV10", "program": "dft", "energy_above_hull_meV_per_atom": 89, "magnetic_order": "antiferromagnetic"}, "notes_on_the_results": {"notes": ["Without a U, this fit gave KCuF₃ five times its measured temperature, so with spins on Cu none of the figures below is given as a value.", "They are fitted to E = −Σ J e·e over pairs of unit vectors, so a positive J favours parallel spins. There are 10 couplings, out to 7.1 Å, which take in those of longer bonds. The fit has no separate term for 2 bonds within that reach, the shortest at 6.10 Å, so their couplings are either missing or taken in by others. The fit misses the energies by 0.01 meV per spin, where those energies span 10 meV per spin. The spins are Cu 1.0 μB, by the orders' net moments.", "The chief couplings in meV, each with the first atom's number of such neighbours and how their spins lie: Cu–Cu +4.48 (1 at 2.86 Å, parallel), +0.07 (2 at 3.72 Å, parallel), −0.86 (1 at 4.81 Å, opposed), +0.09 (2 at 4.83 Å, opposed), +0.17 (1 at 5.07 Å, parallel), +0.03 (4 at 5.31 Å, parallel), +0.01 (2 at 6.09 Å, opposed), −4.37 (1 at 6.37 Å, opposed), −0.02 (4 at 6.57 Å, opposed), −0.01 (2 at 7.08 Å, parallel).", "All of one atom's couplings add up to: Cu +10.0 meV. In such a sum each counts as positive where it favours this order. In the model, parallel spins lie 5.1 meV per spin above this order, with the structure held.", "In the model this order is stable against every small turn, so no spiral, canting or other order lies lower.", "In a classical Monte Carlo (UppASD) it orders at 16 K, against 39 K in mean field. The Curie–Weiss temperature is −0.72 K for these classical spins.", "Magnons, by UppASD's linear spin-wave theory without anisotropy: their band is 28 meV wide, and long waves travel at 9.3 km/s in the fastest direction and 1.2 in the slowest.", "The remaining notes are on the crystal's structure and ground state.", "Another structure of this formula, one built by analogy with a form of PdAu₂F₈, in space group P2_1/c, lies 53 meV per atom below the crystal."]}, "run_times": {"this_property": ["r²SCAN+U+rVV10 single point, 17 runs (22 atoms, spin-polarised): from 8 s (36 k-points) to 18 s (40 k-points) on 16 vCPUs, summing to 3.2 min.", "r²SCAN+U+rVV10 single point, 2 runs (11 atoms, 75 k-points, spin-polarised): 16 to 20 s each on 4 vCPUs (AMD EPYC).", "UppASD, classical Heisenberg Monte Carlo temperature scan with the model's ground state and spin waves (4 spins and 40 couplings per cell, supercells of some thousands of spins): 25 s on 16 vCPUs (AMD EPYC).", "Together these used 61 vCPU-minutes."]}}